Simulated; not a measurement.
{"step": "Al(C2H5)3F* → Al(C2H5)3* + F*", "face": "γ-TiAl(110)", "about": "Part of a network of reactions for the thermal atomic layer deposition of TiAl on itself. The slab was cut from the crystal at rev-vdW-DF2's lattice (a = 2.808, c = 4.064 Å), and is 8.4 Å thick, with its lowest 57% of atoms held and Al outermost. Its indices are those of the usual four-atom cell, whose a is √2 times that one. In rev-vdW-DF2 it had the lowest surface energy, by only 1 to 3%, of 8 endings of 5 low-index faces that aren't polar, each in its smallest cell, at chemical potentials midway between those of the film's equilibria with its two neighbouring solids. In rev-vdW-DF2's tests of this slab with Cl, CO and an adatom, a finer k-mesh than the energies' moved an energy of adsorption by up to 0.02 eV (1.3%), a wider cell (where the site was the same) by 0.02 eV (1.4%), and more held layers by 0.09 eV (6.0%), where the percentages are of those energies' mean size. The film is taken to be this form of the crystal, though it may grow in another, or be amorphous. The clean slab has no moment in rev-vdW-DF2, but r²SCAN+rVV10 has a magnetic state that is 5 meV an atom lower, which isn't used.", "method": "Plane-wave PAW DFT in our DFT code. rev-vdW-DF2 made the structures and vibrations, from starts that learned potentials proposed, and r²SCAN+rVV10, optB88-vdW and RPBE are single points on those structures. optB88-vdW is close kin to rev-vdW-DF2, so their agreement shows little, and RPBE has no dispersion, so it binds large fragments too weakly. A star marks what is adsorbed. Each fragment is alone in its cell on a clean face, where a film that grows is crowded and rough. Energies are electronic, with no zero-point energy unless they say so. The slab is Al48Ti36, with its lowest 48 atoms held, in a cell of 1.37 nm² by 27.5 Å, with a dipole correction. Its k-mesh is 2×2 shifted for structures and 3×3 for energies, which are extrapolated from a Gaussian smearing of 0.2 eV. Each energy had a search for lower electronic states. rev-vdW-DF2's also tested for a magnet, and the other methods have spin only where it found one. Wavenumbers are with the slab held still, so by the reduced mass the stretch of a bond to one of its atoms is too low, by up to about half where that atom is much the lighter. Reactants and products are each at their lowest found, and apart, from runs that aren't among those timed here. For a metal complex that any cycle doses, a whole silane, H2, O2, O3 and N2O, that is only among the forms in which it lands from the gas. Atoms count as bonded within 1.22 times the sum of their covalent radii plus 0.1 Å, and hollows of different stacking aren't told apart.", "search": "The learned potential PET-MAD began 18 scans and 40 guesses with the bonds half made, and refined the lowest, which it also tried at 24 other places. Another learned potential climbed from 32 copies of the lowest tops. DFT tried 4 of the lowest paths, and a lower one may exist. Moves between sites and conformers are taken to be faster than the step. One calculator jumped between all these structures, which is the likely cause of any warning on its trajectory's energy.", "known_errors": ["Against 15 barriers of small molecules on Ru, Rh, Ir and NiAl, derived from measurements (three are those of functionals that match molecular beams, one of them RPBE), the mean absolute error was 0.41 eV (46% of the mean size) in rev-vdW-DF2, 0.50 (55%) in r²SCAN+rVV10, 0.35 (39%) in optB88-vdW and 0.16 (18%) in RPBE. On average rev-vdW-DF2 put the 7 from the gas 0.56 eV (77%) too low, the 5 splittings on the surface 0.29 eV (31%) too low and the 3 recombinations 0.28 eV (22%) too high. In rev-vdW-DF2, 29 differences between them of over 0.2 eV (0.87 on average) were 58% off, and 86% had the right sign. So rev-vdW-DF2 missed our pass mark (0.2 eV and 25%, with differences under 50% off and 85% right in sign). RPBE met it. Trends between faces are barely tested. No measured case had a halogen, a precursor or a large ligand, or was on Mo or a silicide.", "In all 26 whole reactions that were checked against tabulated enthalpies (of metal halides, carbonyls and RuO₄), all four methods put the way from the gaseous precursor to the film too far uphill, by a mean 1.6 to 1.9 eV a molecule (47% to 57% of the mean size). Their spread doesn't show this error, and how it's shared among the steps is unknown.", "A random 162 steps were searched again on PET-MAD alone, about three times as hard and from another seed. In rev-vdW-DF2 its top was over 0.1 eV lower (about 14% of a typical barrier) in 24, and that much higher in 11. Only 10 of the lower ones were converged saddles that lead to the products, and those were at most 0.5 eV lower.", "As a test of the program alone, VASP made r²SCAN+rVV10 single points on the same structures for 1099 steps of smaller fragments without spin. Its barriers differed from our DFT code's by a mean 0.004 eV (0.6% of their mean size), and by at most 0.03."], "outcome": "The top is a saddle that was converged on DFT's forces, with a negative curvature along its mode. DFT relaxations from its two sides gave the structures before and after it. Those could stop at 0.05 eV/Å, so either may be a shelf and no true minimum. It's the highest point of a path of several stages, not all of which DFT followed.", "top_above_the_reactants_eV": {"rev-vdW-DF2": 0.87, "r²SCAN+rVV10": 0.89, "optB88-vdW": 0.92, "RPBE": 1.37, "range": "0.50 eV, 49% of their mean size (0.05 eV without RPBE)"}, "reaction_energy_eV": {"rev-vdW-DF2": 0.3, "r²SCAN+rVV10": 0.25, "optB88-vdW": 0.46, "RPBE": 0.69, "range": "0.44 eV, 104% of their mean size (0.21 eV without RPBE)", "signs": "agree"}, "rates": {"about": "By transition-state theory, at kT/h over the highest in free energy of the top and the two sides, with no tunnelling, diffusion or count of equivalent paths. Where two fragments meet, a constant is per site, and is to be multiplied by both coverages. The adsorbate's atoms vibrate harmonically on a rigid slab, with imaginary modes and those under 50 cm⁻¹ raised to that, which understates the entropy of what is loosely bound.", "°C": [200, 300, 400], "forward": {"rev-vdW-DF2_zero_point_change_to_the_top_eV": 0.01, "rev-vdW-DF2_prefactor_over_the_top_at_300_°C_per_s": "3.9e+11", "log10_rate_constant_per_s": {"rev-vdW-DF2": [2.2, 3.9, 5.0], "r²SCAN+rVV10": [2.0, 3.7, 4.9], "optB88-vdW": [1.8, 3.5, 4.7], "RPBE": [-3.1, -0.5, 1.3], "range": [5.3, 4.4, 3.7], "range_without_RPBE": [0.4, 0.4, 0.3]}}, "backward": {"rev-vdW-DF2_zero_point_change_to_the_top_eV": 0.01, "rev-vdW-DF2_prefactor_over_the_top_at_300_°C_per_s": "4.2e+12", "log10_rate_constant_per_s": {"rev-vdW-DF2": [6.5, 7.5, 8.3], "r²SCAN+rVV10": [5.6, 6.9, 7.7], "optB88-vdW": [7.7, 8.6, 9.2], "RPBE": [5.3, 6.6, 7.5], "range": [2.4, 2.0, 1.7], "range_without_RPBE": [2.1, 1.7, 1.5]}}}, "in_rev-vdW-DF2": {"apart": {"Al(C2H5)3F*": "C to 1 Al; F to 1 Al", "Al(C2H5)3*": "Al to 2 Al and 1 Ti; C to 1 Al (×2)", "F*": "F to 2 Al"}, "along_the_path": {"before": {"eV_against_the_top_on_the_structures_mesh": -0.17, "parting_Al1–F23_Å": 1.87, "bonded": "Al to 1 Al; C to 1 Al; F to 1 Al"}, "top": {"eV_against_the_top_on_the_structures_mesh": 0.0, "parting_Al1–F23_Å": 2.05, "bonded": "Al to 2 Al; C to 1 Al; F to 1 Al and 2 Ti"}, "after": {"eV_against_the_top_on_the_structures_mesh": -0.57, "parting_Al1–F23_Å": 3.78, "bonded": "Al to 3 Al and 1 Ti; C to 1 Al (×2); F to 1 Al and 2 Ti"}}, "at_the_top": {"bonds_to_the_slab_Å": {"Al1–Al(s)": [2.83, 3.15], "C16–Al(s)": [2.17], "F23–Al(s)": [2.0], "F23–Ti(s)": [2.29, 2.3]}, "own_bonds_Å": {"Al1–C2": 1.99, "C2–C5": 1.54, "Al1–C9": 2.0, "C9–C12": 1.54, "Al1–C16": 2.23, "C16–C19": 1.54, "Al1–F23": 2.05}, "bader_charge_e": -1.14, "bader_charges_e": {"Al1": 2.17, "C2": -0.65, "C5": 0.02, "C9": -0.65, "C12": 0.03, "C16": -0.82, "C19": 0.03, "F23": -1.0}, "work_function_eV": {"clean": 4.29, "with_it": 3.95}, "d_band_centre_of_the_bonded_atoms_when_clean_eV": 1.13, "largest_move_of_a_slab_atom_Å": 0.81, "wavenumbers_cm-1": "62i 43 56 67 84 90 93 123 139 151 152 164 175 206 215 224 232 254 273 305 310 383 507 525 573 582 620 870 889 901 929 938 948 960 983 988 1157 1174 1183 1189 1203 1210 1357 1360 1362 1380 1386 1389 1429 1438 1442 1446 1453 1455 2830 2862 2886 2894 2907 2920 2921 2922 2935 2959 2968 2972 2974 2995 3013", "structure_Å": "Al1 0.00 0.00 2.22; C2 1.43 -1.05 3.12; H3 1.63 -0.57 4.10; H4 2.38 -0.93 2.56; C5 1.16 -2.55 3.33; H6 0.93 -3.06 2.38; H7 0.30 -2.72 4.01; H8 2.02 -3.07 3.78; C9 -0.32 1.81 3.01; H10 0.53 2.44 2.68; H11 -1.22 2.33 2.62; C12 -0.39 1.75 4.54; H13 -0.52 2.75 4.98; H14 0.53 1.32 4.97; H15 -1.23 1.14 4.90; C16 -1.93 -1.03 2.65; H17 -2.21 -2.11 2.61; H18 -1.22 -1.08 3.51; C19 -3.15 -0.20 3.10; H20 -2.93 0.87 3.10; H21 -3.50 -0.49 4.10; H22 -4.00 -0.34 2.41; F23 0.07 -1.15 0.53; Al(s) -1.93 -1.13 0.49; Al(s) -1.43 1.72 0.00; Ti(s) 0.68 -2.48 -1.23; Ti(s) 0.63 0.24 -1.22"}}, "notes_on_the_results": {"doubts": ["The top moves an atom of the slab by 0.81 Å, so it doesn't simply lie on the face as that was cut."]}, "run_times": ["a search for a fragment's poses with the learned potential PET-MAD (107 atoms): 1,272 s on 16 vCPUs (AMD EPYC).", "a search for a step's saddles with the learned potential PET-MAD (107 atoms): 2,318 s on 16 vCPUs (AMD EPYC).", "rev-vdW-DF2 search for a saddle and its ends in our DFT code, with the learned potential PET-MAD choosing the steps, 2 runs (107 atoms): 1,052 to 3,541 s each on 16 vCPUs (Intel Xeon).", "rev-vdW-DF2 relaxation of a slab in our DFT code (84 atoms): 24 s on 16 vCPUs (AMD EPYC).", "rev-vdW-DF2 single point on a slab in our DFT code, with a search for lower electronic states, 3 runs (84 to 107 atoms): 22 to 600 s each on 16 vCPUs (AMD EPYC, Intel Xeon).", "r²SCAN+rVV10 single point on a slab in our DFT code, with a search for lower electronic states, 2 runs (84 to 107 atoms): 122 to 147 s each on 16 vCPUs (AMD EPYC).", "optB88-vdW single point on a slab in our DFT code, with a search for lower electronic states, 2 runs (84 to 107 atoms): 37 to 99 s each on 16 vCPUs (AMD EPYC, Intel Xeon).", "RPBE single point on a slab in our DFT code, with a search for lower electronic states, 2 runs (84 to 107 atoms): 27 to 69 s each on 16 vCPUs (AMD EPYC, Intel Xeon).", "searches for saddles and their ends with a learned potential, and not DFT (107 atoms): 30 s on one shared H100.", "rev-vdW-DF2 force constants of an adsorbate by finite differences in our DFT code, 4 runs (107 atoms): 620 to 1,417 s each on 16 vCPUs (AMD EPYC, Intel Xeon)."]}